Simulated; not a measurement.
{"formula": "BaSi4O9", "space_group": "P321", "property": "large polarons", "method": {"name": "r²SCAN, by Fröhlich's model and Feynman's solution of it, from the band masses, the Born charges and the vibrations at Γ", "program": "dft", "known_error": "In our tests on six simple semiconductors and halides, the electrons' coupling lay within 20% of the value that follows from measurements in five (listed by Devreese, arXiv:cond-mat/0004497) and was half of it in CuCl (whose measured phonon we took from memory), and holes, edges of d or f bands and compounds of Pb, Bi or Po weren't tested."}, "notes": ["Masses are in electron masses, at the polar phonons' energy from each band edge, and α is the Fröhlich coupling. The model leaves out short-range forces, which can trap a carrier whatever its α.", "The remaining notes are on the crystal's structure and ground state.", "The measured crystal that matches it was made under high pressure, and may be only metastable at normal pressure.", "A real form can lie above another if it is made at high pressure or temperature. DFT can also misrank two forms, as r²SCAN puts rutile above anatase, and hcp Co above bcc.", "The gap in r²SCAN is typically 20 to 30% too narrow, by our tests."], "values": {"electron_frohlich_coupling": 3.11, "electron_polaron_binding_meV": 201, "electron_polaron_mass_m_e": 1.4, "hole_frohlich_coupling": 6.57, "hole_polaron_binding_meV": null, "hole_polaron_mass_m_e": null, "mean_longitudinal_polar_phonon_meV": 61}, "structure": {"cell": {"a": 11.266, "c": 4.487}, "sites": [["Ba", "3e", 0.3343, 0, 0], ["Si", "1a", 0, 0, 0], ["Si", "2d", "1/3", "2/3", 0.9032], ["Si", "3f", 0.8188, 0, 0.5], ["Si", "6g", 0.1477, 0.6649, 0.4125], ["O", "3f", 0.5289, 0, 0.5], ["O", "6g", 0.0713, 0.1491, 0.7657], ["O", "6g", 0.1114, 0.7863, 0.33], ["O", "6g", 0.186, 0.6018, 0.1308], ["O", "6g", 0.2586, 0.7406, 0.6759]], "relaxed_in": "r²SCAN", "starting_structure": "a measured one from the Crystallography Open Database"}, "ground_state": {"method": "r²SCAN", "program": "dft", "energy_above_hull_meV_per_atom": 30, "magnetic_order": "none"}, "notes_on_the_results": {"notes": ["ε∞ is 2.86 and ε₀ is 8.57, and 1/ε∞ − 1/ε₀, as a mean over directions, is 0.233. The longitudinal polar modes that screen most lie between 17 and 136 meV. One mean stands for them only roughly.", "Electrons, at Γ: the conductivity mass is 0.68, and α uses ⟨√m⟩² = 0.68. Summed over the polar modes, α is 3.11, and with a mean phonon of 62 meV the length √(ħ/2mω) is 9.5 Å. The polaron is bound by 201 meV, and its mass is 1.4.", "Holes, at Γ: the conductivity mass is 2.6, and α uses ⟨√m⟩² = 3.1. Summed over the polar modes, α is 6.57, and with a mean phonon of 63 meV the length √(ħ/2mω) is 4.4 Å. The polaron is bound by 469 meV, and its mass is 48. With the band's anisotropy, the coupling adds to the polaron's mass, to first order, as α = 9.19 would in a round band. By direction and band, the masses run from about 1.0 to 8.7 or more, so one mass stands for them only roughly. The polaron's binding and mass count as no value, since so strongly coupled a carrier may well trap itself and hop, which a large polaron's model doesn't describe.", "Each band within 0.12 eV of an edge is calculated out to 0.4 Å⁻¹ from it, and interpolated smoothly between the calculated directions. The conductivity mass is from the carriers' mean squared speed in those bands, by Boltzmann's weights. Their kT is set to two fifths of the phonons' energy, so that a parabolic band's current would be carried at that energy.", "For the coupling and the range of masses, a band is taken as a parabola in each direction, which understates α and the polaron's mass where it flattens further out. Where it doesn't reach the phonons' energy, the parabola is fitted where it comes nearest to that, and is rough. In the coupling, a split-off band counts by its Boltzmann factor at 300 K, or is left out if it's over 0.04 eV away and flat in some direction. A polaron's mass is the conductivity mass times the factor that Feynman's whole solution gives for the ellipsoid that best fits its band.", "The remaining notes are on the crystal's structure and ground state.", "The crystal's relaxation began in space group P3 with 42 atoms in the primitive cell, and ended within 0.03 Å of the higher symmetry of space group P321.", "Another structure of this formula, one from the Materials Project in space group P-6c2, lies 21 meV per atom below the crystal."]}, "run_times": {"this_property": ["r²SCAN DFPT Γ-point phonons, permittivity and Born charges with their ground state (42 atoms, 20 k-points): 46 min on 16 vCPUs (AMD EPYC).", "r²SCAN single point with band energies (42 atoms, 20 k-points, bands at 56 k-points): 25 s on 16 vCPUs (AMD EPYC).", "Together these used 12 vCPU-hours."]}}